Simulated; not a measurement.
{"formula": "LiBaScF6", "space_group": "P-31c", "property": "effective masses", "method": {"name": "r²SCAN without spin–orbit coupling or phonons, as the bare bands' conductivity masses, averaged over each edge's carriers at 300 K", "program": "The DFT code and BoltzTraP2 26.3.1"}, "notes": ["A carrier's mass is the harmonic mean over directions.", "The distance to the next band is the least at one k-point, among the states within 0.1 eV of the edge.", "A density-of-states mass gives the effective density of states at 300 K, and can lie under the conductivity mass where a band isn't parabolic.", "Values are capped at 50 mₑ. A heavier mass is only rough, and the interpolation's noise can make it far too light.", "Coordinates of k are in the reciprocal axes of the conventional cell.", "The remaining notes are on the crystal's structure and ground state.", "The gap of a halide in r²SCAN is typically 25 to 35% too narrow, by our tests."], "caution": "Some of these results are doubtful; see the notes after them.", "values": {"electron_mass_mₑ": 48, "electron_masses_by_direction_mₑ": {"in the ab plane": 37, "along c": "over 50"}, "electron_density_of_states_mass_mₑ": 42, "effective_density_of_conduction_states_at_300_K_per_cm3": 6.7e+21, "conduction_bottom_at": "near k = (0.38, 0.25, 0.17)", "distance_to_the_next_conduction_band_eV": 0.0, "hole_mass_mₑ": 8.1, "hole_masses_by_direction_mₑ": {"in the ab plane": 10, "along c": 5.7}, "hole_density_of_states_mass_mₑ": 15, "effective_density_of_valence_states_at_300_K_per_cm3": 1.5e+21, "valence_top_at": "Γ", "distance_to_the_next_valence_band_eV": 0.0}, "structure": {"cell": {"a": 5.343, "c": 11.206}, "sites": [["Li", "2c", "1/3", "2/3", 0.25], ["Ba", "2b", 0, 0, 0], ["Sc", "2d", "2/3", "1/3", 0.25], ["F", "12i", 0.0032, 0.3801, 0.648]], "relaxed_in": "r²SCAN", "starting_structure": "a calculated one from the Alexandria database"}, "ground_state": {"method": "r²SCAN", "program": "dft", "energy_above_hull_meV_per_atom": 39, "magnetic_order": "none"}, "notes_on_the_results": {"notes": ["Electrons, whose edge lies at a point near k = (0.38, 0.25, 0.17): 37.2 mₑ in the ab plane and 120 along c, with a harmonic mean of 48.1. Their density-of-states mass, with all bands and valleys, is 41.5 mₑ. At the edge's own wavevector, the next band lies 0.02 eV higher. Among the states within 0.1 eV of the edge, that vertical distance falls to zero.", "HSE06 puts the conduction bottom at Γ, so the electrons' masses may differ from these."], "on_the_method": {"known_error": "We have no test on bands as narrow as its electrons' and holes', whose masses depend strongly on the functional, and whose real carriers often hop as small polarons."}}, "run_times": {"this_property": ["r²SCAN single point with band energies, 3 runs (18 atoms, 48 k-points): from 5 s (bands at 1 k-point) to 24 s (bands at 35 k-points) on 4 vCPUs (Intel Xeon), summing to 45 s.", "r²SCAN single point with band energies, 4 runs (18 atoms, 48 k-points): from 17 s (bands at 80 k-points) to 48 s (bands at 320 k-points) on 16 vCPUs, summing to 2.1 min.", "BoltzTraP2, band interpolation and Boltzmann transport (18 atoms, 21 bands, 260 irreducible k-points): 28 s on 4 vCPUs (AMD EPYC).", "Together these used 38 vCPU-minutes."]}}